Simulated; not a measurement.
{"formula": "RbLiCl2", "space_group": "Cmcm", "property": "electronic permittivity and Born charges", "method": {"name": "HSE06 perturbation theory, with the ions held, on the structure from r²SCAN+rVV10", "program": "dft", "known_error": "In our tests of HSE06 on 19 crystals without moments, the electronic permittivity was typically 2% from the measured one, and at worst 35% too low."}, "notes": ["The indices and the reflectance, at normal incidence, hold well below the gap and above the vibrations, and the polarisability is by Clausius and Mossotti's relation. A single permittivity is a mean over directions, and the single index and the reflectance follow from the mean electronic permittivity. The principal indices are listed lowest first, and the birefringence is their spread.", "Tensors have x along a and y in the plane of a and b, and a Born tensor is that of the atom at its site's listed position, with a row for each direction of the field. An element's sites are numbered in the structure's order.", "The structure's stability wasn't tested in HSE06.", "The remaining notes are on the crystal's structure and ground state.", "The gap of a halide in r²SCAN+rVV10 is typically 25 to 35% too narrow, by our tests."], "values": {"electronic_permittivity": 2.39, "refractive_index": 1.55, "principal_refractive_indices": [1.545, 1.548, 1.55], "birefringence": 0.005, "reflectance_below_the_gap": 0.046, "electronic_polarisability_Å3_per_formula_unit": 7.89, "electronic_permittivity_tensor": [[2.4, 0, 0], [0, 2.4, 0], [0, 0, 2.39]], "born_charges_e": [{"site": "Rb", "mean": 1.2, "tensor": [[1.17, 0, 0], [0, 1.24, 0], [0, 0, 1.2]]}, {"site": "Li", "mean": 1.02, "tensor": [[1.06, 0, 0], [0, 1.02, 0], [0, 0, 0.98]]}, {"site": "Cl1", "mean": -1.1, "tensor": [[-0.93, 0, 0], [0, -1.12, -0.09], [0, -0.11, -1.24]]}, {"site": "Cl2", "mean": -1.12, "tensor": [[-1.3, 0, 0], [0, -1.14, 0], [0, 0, -0.93]]}]}, "structure": {"cell": {"a": 4.09, "b": 14.351, "c": 7.098}, "sites": [["Rb", "4c", 0, 0.3705, 0.25], ["Li", "4c", 0, 0.1046, 0.25], ["Cl", "4a", 0, 0, 0], ["Cl", "4c", 0, 0.6907, 0.25]], "relaxed_in": "r²SCAN+rVV10", "starting_structure": "a calculated one from the Materials Project"}, "ground_state": {"method": "r²SCAN+rVV10", "program": "dft", "energy_above_hull_meV_per_atom": 0, "magnetic_order": "none"}, "run_times": {"this_property": ["HSE06 single point (8 atoms, 12 k-points): 5 s on 16 vCPUs (AMD EPYC).", "HSE06 DFPT permittivity and Born charges with their ground state (8 atoms, 12 k-points, further k-points of its own for the field's response): 24 s on 16 vCPUs (AMD EPYC).", "Together these used 7.7 vCPU-minutes."]}}